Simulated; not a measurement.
{"formula": "Rb2NaUF8", "space_group": "I-4m2", "property": "relaxed structure and formation energy", "method": {"name": "r²SCAN+U (U = 1 eV on uranium)", "program": "dft", "known_error": "On oxides and halides of Ce and uranium in our tests, it missed measured formation enthalpies by 0.04 eV per atom on average."}, "notes": ["A learned potential took the relaxation's first steps, and DFT finished it. No distortion of lower symmetry was looked for, except any that an order of spins or orbitals brings, so the crystal may be unstable against one.", "The values with spin–orbit coupling rest on a further run, with no atom moved and the spins started along c. All the others leave it out.", "The hull is built from a list of measured and predicted phases of these elements, in the same method. Most of those were relaxed by a learned potential and then loosely by DFT, which in a few left the potential's cell as it was.", "The energies of the metals with a U, and of O₂, F₂ and Cl₂, each have a shift that is fitted to measured formation enthalpies.", "In our tests on fluorides of Cr and Co, the method favoured the metal's higher valence by about 0.2 eV per metal atom, which bears on the energy above the hull.", "A label such as Rb1 counts that element's sites, in the structure's order.", "The formation energy is relative to bcc Rb, bcc Na, uranium's fitted energy and F₂'s fitted energy.", "Our list of phases has no other structure of this formula, so none was compared.", "The moments on uranium are the spins alone, without the orbital moment, which opposes the spin and is usually as large or larger. The real moments on uranium, and their order, may be quite different, or they may vanish.", "Uranium has no stable isotope, so this crystal is radioactive.", "The formation energy isn't corrected for spin–orbit coupling.", "In our tests on UO₂, CeO₂ and CeF₃, the gap in r²SCAN+U was about 1 to 3 eV too narrow (against the measured gaps in Chen and Kaltsoyannis, J. Phys. Chem. C 126, 11426, 2022; Lukens et al., Chemical Science, 2023; and Itoh et al., Journal of Luminescence, 2009).", "With spin–orbit coupling a gap in r²SCAN+U is usually too narrow, so it needn't be nearer the real one than the gap without.", "r²SCAN+U can choose the wrong magnetic order, or give one to a crystal that really has none."], "caution": "Some of these results are doubtful; see the notes after them.", "values": {"formation_energy_eV_per_atom": -3.412, "energy_above_hull_meV_per_atom": 44, "band_gap_eV": 1.68, "gap_is_direct": false, "least_direct_gap_eV": 1.7, "density_g_per_cm3": 4.63, "volume_Å3_per_atom": 17.46, "magnetic_order": "ferromagnetic", "kind_of_order_is_decided_in_this_method": false, "net_moment_μB_per_formula_unit": 1.0, "band_gap_with_spin_orbit_eV": 1.48, "dimensions_of_bonding": 3, "is_polar": false, "nearest_neighbours_Å": {"U–F": 2.2, "Na–F": 2.63, "Rb–F": 2.73}, "neighbours": {"Rb1": "8 F at 2.73 Å [distorted RbF₈ cube]", "Rb2": "8 F at 2.81 Å [distorted RbF₈ cube]", "Na": "8 F at 2.63 Å [distorted NaF₈ cube]", "U": "8 F at 2.20 Å [UF₈ cube]", "F": "1 U at 2.20 Å, 1 Na at 2.63 Å and 2 Rb at 2.73 and 2.81 Å"}, "lowest_mixture_of_other_formulas": [{"formula": "Rb2UF7", "space_group": "C2/c", "share_of_atoms": 0.833, "formation_energy_eV_per_atom": -3.554, "structure_is_from": "Alexandria"}, {"formula": "NaF", "space_group": "Fm-3m", "share_of_atoms": 0.167, "formation_energy_eV_per_atom": -2.962, "structure_is_from": "the Materials Project"}], "energy_above_that_mixture_meV_per_atom": 44}, "structure": {"cell": {"a": 6.091, "c": 11.291}, "sites": [["Rb", "2a", 0, 0, 0], ["Rb", "2c", 0, 0.5, 0.25], ["Na", "2b", 0, 0, 0.5], ["U", "2d", 0, 0.5, 0.75], ["F", "16j", 0.2016, 0.284, 0.6374]], "relaxed_in": "r²SCAN+U (U = 1 eV on uranium)", "before_relaxation": {"source": "a calculated one from the Alexandria database", "space_group": "I-4m2", "cell": {"a": 6.163, "c": 11.472}, "sites": [["Rb", "2a", 0, 0, 0], ["Rb", "2c", 0, 0.5, 0.25], ["Na", "2b", 0, 0, 0.5], ["U", "2d", 0, 0.5, 0.75], ["F", "16j", 0.2008, 0.2859, 0.6381]]}}, "notes_on_the_results": {"notes": ["The lowest orders that were compared lie within 1 meV per magnetic atom of each other, so in this method the crystal would order only below about 10 K, if at all, unless other pairs of spins couple more strongly.", "Through its 8 F, Na shares edges with 4 U. Through its 8 F, U shares edges with 4 Na. That count leaves out Rb.", "The magnetic order is undecided, since the lowest states are too close to rank with confidence.", "Occupations of the f shells' natural orbitals, out of 1 for each spin, with U = 1 eV on uranium: U, majority 0.99, 0.18, 0.12, 0.11 × 2, 0.08 × 2 and minority 0.18, 0.11, 0.10 × 2, 0.07 × 2, 0.06. These 5f orbitals are found without spin–orbit coupling, which would mix them, so the real states are combinations of them.", "The electrons with a U may settle in several states, and this is the lowest that a search found in this cell.", "The band gap is indirect, from the zone-boundary point k = (0.5, 0.5, 0.5) to the zone-boundary point k = (0, 0, 1). Both edges of the gap belong to the majority spin. The least direct gap within one spin lies at the zone-boundary point k = (0, 0, 1). Here k is in the reciprocal axes of the conventional cell."]}, "run_times": {"relaxation_and_ground_state": ["The learned potential PET-OMat, first guess at the structure, which DFT may not use (12 atoms): 8 s on 4 vCPUs (AMD EPYC).", "r²SCAN+U single point, 10 runs: from 5 s (12 atoms, 32 k-points, light settings) to 22 s (12 atoms, 200 k-points, spin-polarised) on 4 vCPUs (AMD EPYC), summing to 1.8 min.", "r²SCAN+U single point, 2 runs (24 atoms, spin-polarised): 11 s (32 k-points, light settings) and 22 s (100 k-points) on 16 vCPUs (AMD EPYC).", "r²SCAN+U search for the lowest filling of the orbitals, 2 runs (12 atoms, 16 k-points, spin-polarised, light settings): 5 to 16 s each on 4 vCPUs (AMD EPYC).", "r²SCAN+U relaxation (12 atoms, 75 k-points, spin-polarised, 6 steps): 22 s on 16 vCPUs (AMD EPYC).", "r²SCAN+U single point with band energies, 2 runs (12 atoms, 200 k-points, spin-polarised): 11 s (bands at 33 k-points) and 16 s (bands at 51 k-points) on 16 vCPUs (AMD EPYC).", "r²SCAN+U single point with band energies, 2 runs (12 atoms, spin-polarised): 14 s (32 k-points, bands at 13 k-points) and 25 s (200 k-points, bands at 6 k-points) on 4 vCPUs (AMD EPYC).", "r²SCAN+U+SOC single point with band energies, 2 runs (12 atoms, 32 k-points): 18 s (bands at 13 k-points) and 89 s (with a search for the band edges over many further k-points) on 16 vCPUs (AMD EPYC).", "Together these used 62 vCPU-minutes."]}}